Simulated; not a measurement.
{"step": "cyclo[CCH(O)CHCHCH]* → CCHCHCHCHO*", "face": "Rh(211)", "about": "Part of a network of reactions for the thermal atomic layer deposition of Rh on itself. The slab was cut from the crystal at rev-vdW-DF2's lattice (a = 3.811 Å), and is 8.4 Å thick, with its lowest 50% of atoms held. It has (111) terraces three atoms wide, between (100) steps. In rev-vdW-DF2's tests of this slab with Cl, CO and an adatom, a finer k-mesh than the energies' moved an energy of adsorption by up to 0.02 eV (1.3%), a wider cell (where the site was the same) by 0.006 eV (0.4%), and more held layers by 0.03 eV (1.7%), where the percentages are of those energies' mean size. The clean slab has no moment in rev-vdW-DF2, but r²SCAN+rVV10 has a magnetic state that is 2 meV an atom lower, which isn't used.", "method": "Plane-wave PAW DFT in our DFT code. rev-vdW-DF2 made the structures and vibrations, from starts that learned potentials proposed, and r²SCAN+rVV10, optB88-vdW and RPBE are single points on those structures. optB88-vdW is close kin to rev-vdW-DF2, so their agreement shows little, and RPBE has no dispersion, so it binds large fragments too weakly. A star marks what is adsorbed. Each fragment is alone in its cell on a clean face, where a film that grows is crowded and rough. Energies are electronic, with no zero-point energy unless they say so. The slab is Rh72, with its lowest 36 atoms held, in a cell of 1.07 nm² by 25 Å, with a dipole correction. Its k-mesh is 2×2 shifted for structures and 3×3 for energies, which are extrapolated from a Gaussian smearing of 0.2 eV. Each energy had a search for lower electronic states. rev-vdW-DF2's also tested for a magnet, and the other methods have spin only where it found one. Wavenumbers are with the slab held still, so by the reduced mass the stretch of a bond to one of its atoms is too low, by up to about half where that atom is much the lighter. Reactants and products are each at their lowest found, and apart, from runs that aren't among those timed here. Atoms count as bonded within 1.22 times the sum of their covalent radii plus 0.1 Å, and hollows of different stacking aren't told apart.", "search": "The learned potential PET-MAD began 18 scans and 40 guesses with the bonds half made, and refined the lowest, which it also tried at 24 other places. Another learned potential climbed from 32 copies of the lowest tops. DFT tried 2 of the lowest paths, and a lower one may exist. Moves between sites and conformers are taken to be faster than the step. One calculator jumped between all these structures, which is the likely cause of any warning on its trajectory's energy.", "known_errors": ["Against 15 barriers of small molecules on Ru, Rh, Ir and NiAl, derived from measurements (three are those of functionals that match molecular beams, one of them RPBE), the mean absolute error was 0.41 eV (46% of the mean size) in rev-vdW-DF2, 0.50 (55%) in r²SCAN+rVV10, 0.35 (39%) in optB88-vdW and 0.16 (18%) in RPBE. On average rev-vdW-DF2 put the 7 from the gas 0.56 eV (77%) too low, the 5 splittings on the surface 0.29 eV (31%) too low and the 3 recombinations 0.28 eV (22%) too high. In rev-vdW-DF2, 29 differences between them of over 0.2 eV (0.87 on average) were 58% off, and 86% had the right sign. So rev-vdW-DF2 missed our pass mark (0.2 eV and 25%, with differences under 50% off and 85% right in sign). RPBE met it. Trends between faces are barely tested. No measured case had a halogen, a precursor or a large ligand, or was on Mo or a silicide.", "A random 162 steps were searched again on PET-MAD alone, about three times as hard and from another seed. In rev-vdW-DF2 its top was over 0.1 eV lower (about 14% of a typical barrier) in 24, and that much higher in 11. Only 10 of the lower ones were converged saddles that lead to the products, and those were at most 0.5 eV lower.", "As a test of the program alone, VASP made r²SCAN+rVV10 single points on the same structures for 1099 steps of smaller fragments without spin. Its barriers differed from our DFT code's by a mean 0.004 eV (0.6% of their mean size), and by at most 0.03."], "outcome": "The top is a saddle that was converged on DFT's forces, with a negative curvature along its mode. DFT relaxations from its two sides gave the structures before and after it. Those could stop at 0.05 eV/Å, so either may be a shelf and no true minimum.", "top_above_the_reactants_eV": {"rev-vdW-DF2": 0.81, "r²SCAN+rVV10": 0.86, "optB88-vdW": 0.84, "RPBE": 0.65, "range": "0.21 eV, 27% of their mean size (0.05 eV without RPBE)"}, "reaction_energy_eV": {"rev-vdW-DF2": -0.95, "r²SCAN+rVV10": -1.01, "optB88-vdW": -0.91, "RPBE": -1.1, "range": "0.19 eV, 19% of their mean size (0.10 eV without RPBE)", "signs": "agree"}, "rates": {"about": "By transition-state theory, at kT/h over the highest in free energy of the top and the two sides, with no tunnelling, diffusion or count of equivalent paths. Where two fragments meet, a constant is per site, and is to be multiplied by both coverages. The adsorbate's atoms vibrate harmonically on a rigid slab, with imaginary modes and those under 50 cm⁻¹ raised to that, which understates the entropy of what is loosely bound.", "°C": [200, 300, 400], "forward": {"rev-vdW-DF2_zero_point_change_to_the_top_eV": -0.1, "rev-vdW-DF2_prefactor_over_the_top_at_300_°C_per_s": "3.8e+13", "log10_rate_constant_per_s": {"rev-vdW-DF2": [5.9, 7.3, 8.3], "r²SCAN+rVV10": [5.4, 6.9, 8.0], "optB88-vdW": [5.6, 7.1, 8.1], "RPBE": [7.6, 8.7, 9.5], "range": [2.2, 1.8, 1.5], "range_without_RPBE": [0.5, 0.4, 0.3]}}, "backward": {"rev-vdW-DF2_zero_point_change_to_the_top_eV": -0.06, "rev-vdW-DF2_prefactor_over_the_top_at_300_°C_per_s": "9.7e+12", "log10_rate_constant_per_s": {"rev-vdW-DF2": [-5.1, -1.9, 0.3], "r²SCAN+rVV10": [-6.3, -2.9, -0.5], "optB88-vdW": [-5.1, -1.9, 0.3], "RPBE": [-5.1, -1.9, 0.4], "range": [1.2, 1.0, 0.9], "range_without_RPBE": [1.2, 1.0, 0.8]}}}, "in_rev-vdW-DF2": {"apart": {"cyclo[CCH(O)CHCHCH]*": "O to 2 Rh; C to 2 Rh; C to 1 Rh (×3)", "CCHCHCHCHO*": "C to 4 Rh; C to 1 Rh (×4); O to 2 Rh"}, "along_the_path": {"before": {"eV_against_the_top_on_the_structures_mesh": -0.34, "parting_C2–C4_Å": 1.55, "bonded": "O to 1 Rh; C to 2 Rh (×2); C to 1 Rh (×2)"}, "top": {"eV_against_the_top_on_the_structures_mesh": 0.0, "parting_C2–C4_Å": 1.91, "bonded": "O to 1 Rh; C to 3 Rh; C to 1 Rh (×2); C to 2 Rh"}, "after": {"eV_against_the_top_on_the_structures_mesh": -0.76, "parting_C2–C4_Å": 2.8, "bonded": "C to 3 Rh; C to 1 Rh (×3)"}}, "at_the_top": {"bonds_to_the_slab_Å": {"O1–Rh(s)": [2.06], "C4–Rh(s)": [1.98, 2.09, 2.27], "C5–Rh(s)": [2.15], "C7–Rh(s)": [2.33, 2.44], "C9–Rh(s)": [2.1]}, "own_bonds_Å": {"O1–C2": 1.31, "C2–C4": 1.91, "C4–C5": 1.49, "C5–C7": 1.47, "C2–C9": 1.52, "C7–C9": 1.45}, "bader_charge_e": -0.76, "bader_charges_e": {"O1": -1.06, "C2": 0.72, "C4": -0.35, "C5": -0.09, "C7": -0.13, "C9": -0.09}, "work_function_eV": {"clean": 5.15, "with_it": 4.61}, "d_band_centre_of_the_bonded_atoms_when_clean_eV": -1.78, "largest_move_of_a_slab_atom_Å": 0.11, "wavenumbers_cm-1": "524i 114 123 227 251 294 358 394 439 529 536 568 716 765 795 864 919 945 949 1008 1039 1190 1228 1249 1292 1299 2814 3009 3014 3069", "structure_Å": "O1 0.00 0.00 1.10; C2 0.49 -1.15 1.48; H3 1.29 -1.07 2.26; C4 1.64 -2.11 0.29; C5 1.68 -3.35 1.11; H6 2.63 -3.60 1.60; C7 0.41 -3.54 1.81; H8 0.28 -4.31 2.58; C9 -0.40 -2.35 1.75; H10 -1.22 -2.19 2.47; Rh(s) 0.67 0.90 -0.63; Rh(s) 0.37 -1.71 -1.33; Rh(s) 2.48 -3.38 -1.40; Rh(s) 2.83 -0.82 -0.63; Rh(s) 1.03 -5.08 0.03; Rh(s) -1.14 -3.38 0.08"}}, "run_times": ["a search for a fragment's poses with the learned potential PET-MAD (82 atoms): 514 s on 16 vCPUs (AMD EPYC).", "a search for a step's saddles with the learned potential PET-MAD (82 atoms): 1,149 s on 16 vCPUs (AMD EPYC).", "rev-vdW-DF2 search for a saddle and its ends in our DFT code, with the learned potential PET-MAD choosing the steps (82 atoms): 585 s on 16 vCPUs (AMD EPYC).", "rev-vdW-DF2 relaxation of a slab in our DFT code (72 atoms): 34 s on 16 vCPUs (AMD EPYC).", "rev-vdW-DF2 single point on a slab in our DFT code, with a search for lower electronic states, 3 runs (72 to 82 atoms): 25 to 489 s each on 16 vCPUs (AMD EPYC, Intel Xeon).", "r²SCAN+rVV10 single point on a slab in our DFT code, with a search for lower electronic states, 2 runs (72 to 82 atoms): 122 to 206 s each on 16 vCPUs (AMD EPYC).", "optB88-vdW single point on a slab in our DFT code, with a search for lower electronic states, 2 runs (72 to 82 atoms): 38 to 80 s each on 16 vCPUs (AMD EPYC, Intel Xeon).", "RPBE single point on a slab in our DFT code, with a search for lower electronic states, 2 runs (72 to 82 atoms): 29 to 52 s each on 16 vCPUs (AMD EPYC).", "searches for saddles and their ends with a learned potential, and not DFT (82 atoms): 16 s on one shared H100.", "rev-vdW-DF2 force constants of an adsorbate by finite differences in our DFT code, 2 runs (82 atoms): 560 to 618 s each on 16 vCPUs (AMD EPYC)."]}